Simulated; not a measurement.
{"formula": "Li3Pu2Br8", "space_group": "P-1", "property": "band gap", "method": {"name": "HSE06, without phonons or spin–orbit coupling", "program": "dft", "known_error": "We have no test on such magnets, and in our tests on four magnetic dioxides of actinides HSE06 missed the measured gap by 0.3 eV on average."}, "notes": ["The least direct gap is taken within one spin.", "Spin–orbit coupling, which is left out, splits the 5f bands of plutonium, and may change this gap markedly.", "HSE06 with spin–orbit coupling isn't set up here for magnets.", "Coordinates of k are in the reciprocal axes of the conventional cell.", "The remaining notes are on the crystal's structure and ground state.", "A partly filled 5f shell has several states in r²SCAN, and a calculation can end in one that is up to 0.1 eV per atom above the lowest, with another gap and another ranking of the magnetic orders. An order of the 5f electrons can distort a crystal far more here than it really does: in our tests it strained a cubic one by 3.5%. In our tests, r²SCAN put plutonium's dihalides, Pu₂Cl₅ and Pu₂Br₅ 50 to 150 meV per atom below mixtures of the metal and the trihalide. That is doubtful, since a study of the phase diagram of Pu and PuCl₃ found no lower chloride (Los Alamos report LADC-5728).", "r²SCAN puts the filled 5f levels of plutonium too high and the empty ones too low, so the real gap may be much wider than r²SCAN's, as it was by 1.5 to 2 eV in our tests of three dioxides.", "r²SCAN+rVV10 can choose the wrong magnetic order, or give one to a crystal that really has none."], "caution": "The crystal's structure or ground state is in some doubt; see the notes after the results.", "structure": {"cell": {"a": 6.801, "b": 7.749, "c": 8.141, "alpha": 116.48, "beta": 106.25, "gamma": 90.46}, "sites": [["Li", "1a", 0, 0, 0], ["Li", "2i", 0.4966, 0.255, 0.9936], ["Pu", "2i", 0.1863, 0.7388, 0.4879], ["Br", "2i", 0.0851, 0.6425, 0.7739], ["Br", "2i", 0.0898, 0.1208, 0.7646], ["Br", "2i", 0.4078, 0.0964, 0.2139], ["Br", "2i", 0.4322, 0.6014, 0.231]], "relaxed_in": "r²SCAN+rVV10", "starting_structure": "a calculated one from the Alexandria database"}, "values": {"band_gap_eV": 0.36, "gap_type": "indirect, but nearly direct", "valence_top_at": "zone-boundary point k = (0.5, 0, 0)", "conduction_bottom_at": "zone-boundary point k = (0, 0.5, 0)", "least_direct_gap_eV": 0.37, "least_direct_gap_at": "zone-boundary point k = (0.5, 0, 0)", "band_gap_with_spin_orbit_eV": null}, "ground_state": {"method": "r²SCAN+rVV10", "program": "dft", "energy_above_hull_meV_per_atom": 51, "band_gap_eV": 0.14, "band_gap_with_spin_orbit_eV": 0.0, "magnetic_order": "ferromagnetic", "kind_of_order_is_decided_in_this_method": false}, "notes_on_the_results": {"notes": ["Both edges belong to the majority spin.", "The remaining notes are on the crystal's structure and ground state.", "The crystal's relaxation began in space group C2/m with 13 atoms in the primitive cell, and didn't keep that symmetry.", "The ground state's moments on plutonium are the spins alone, without the orbital moments that spin–orbit coupling brings. The real moments on plutonium, and their order, may be quite different, or they may vanish.", "The magnetic order is undecided, since the lowest states are too close to rank with confidence."]}, "run_times": {"this_property": ["HSE06 single point with band energies, 3 runs (13 atoms, 3×3×3 k-mesh, spin-polarised): from 16 min (bands at 7 k-points) to 1.8 h (bands at 8 k-points) on 16 vCPUs (Intel Xeon), summing to 2.4 h.", "PBEsol+U single point, 2 runs (13 atoms, 8 k-points, spin-polarised): 21 s to 3.6 min each on 4 vCPUs (Intel Xeon).", "PBEsol+U search for the lowest filling of the orbitals (13 atoms, 8 k-points, spin-polarised, light settings): 6.1 min on 4 vCPUs (Intel Xeon).", "Together these used 38 vCPU-hours."]}}